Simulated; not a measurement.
{"formula": "La5CuTi2O7S5", "space_group": "Pnma", "property": "surface energy and band edges", "of": {"face": "(1 0 1)", "termination": "S (out of LaS), with La (out of LaS) at 0.36 Å and OS at 0.64 Å beneath it as cut"}, "method": {"name": "r²SCAN on a slab, with HSE06 for the band edges that are marked so", "program": "dft", "known_error": "In our tests on ten faces, ionisation energies were on average 0.4 eV off in HSE06 and 0.8 in r²SCAN, and up to 1.1 and 1.7 too low (MgO), and seven faces' affinities 0.3 and 0.4 eV off on average, and up to 0.9 and 1.2; the surface energy is untested."}, "notes": ["The band edges are the crystal's own, and leave out the face's states in the gap.", "The cut isn't flat, but goes round some atoms.", "The cut breaks 13.3 La–S (2.91 to 3.44 Å), 1.9 La–O (2.61 Å), 1.9 Ti–O (1.99 Å) and 1.9 Ti–S (2.77 Å) bonds per nm², besides 1.9 La–Cu (3.38 Å) contacts, for the two new faces together.", "The slab is bare and stoichiometric. A learned potential (PET-OMat) chose its cut and starting positions, from which r²SCAN relaxed it, with its middle held. A reconstruction may have been missed.", "The remaining notes are on the crystal's structure and ground state.", "r²SCAN puts Cu's and Ag's filled d levels too high, so such a compound's gap is typically 0.8 to 1.5 eV too narrow, and can close."], "values": {"surface_energy_J_per_m2": 0.82, "ionisation_energy_eV": 4.98, "electron_affinity_eV": 3.48, "ionisation_energy_hse06_eV": 5.48, "electron_affinity_hse06_eV": 3.04, "gap_at_face_eV": 1.2, "filled_surface_states_above_valence_top_eV": 0.14, "empty_surface_states_below_conduction_bottom_eV": 0.16, "tensile_surface_stress_averaged_over_directions_N_per_m": 1.3, "outer_atoms_move_out_from_slab_middle_A": {"S": 0.05}}, "structure": {"cell": {"a": 19.443, "b": 3.956, "c": 18.247}, "sites": [["La", "4c", 0.0124, 0.25, 0.1222], ["La", "4c", 0.1063, 0.25, 0.4999], ["La", "4c", 0.1953, 0.25, 0.2109], ["La", "4c", 0.318, 0.25, 0.4692], ["La", "4c", 0.4595, 0.25, 0.8029], ["Cu", "4c", 0.3578, 0.25, 0.1452], ["Ti", "4c", 0.1226, 0.25, 0.8267], ["Ti", "4c", 0.3032, 0.25, 0.8852], ["O", "4c", 0.0292, 0.25, 0.8067], ["O", "4c", 0.0737, 0.25, 0.2452], ["O", "4c", 0.2001, 0.25, 0.4021], ["O", "4c", 0.2051, 0.25, 0.8909], ["O", "4c", 0.325, 0.25, 0.7898], ["O", "4c", 0.3798, 0.25, 0.3422], ["O", "4c", 0.3938, 0.25, 0.9224], ["S", "4c", 0.0684, 0.25, 0.9671], ["S", "4c", 0.1722, 0.25, 0.7081], ["S", "4c", 0.2806, 0.25, 0.0457], ["S", "4c", 0.3699, 0.25, 0.6188], ["S", "4c", 0.4684, 0.25, 0.0944]], "relaxed_in": "r²SCAN", "starting_structure": "a measured one from the Crystallography Open Database", "slab": {"atoms": 160, "thickness_A": 26.6, "surface_cell": {"a": 3.96, "b": 26.66, "gamma": 90.0}}}, "ground_state": {"method": "r²SCAN", "program": "dft", "energy_above_hull_meV_per_atom": 0, "magnetic_order": "none"}, "notes_on_the_results": {"notes": ["Another cut of this face gives 0.92 J/m²."]}, "run_times": {"this_property": ["The learned potential PET-OMat, first guess at the structure, which DFT may not use (80 atoms): 11 s on 4 vCPUs (AMD EPYC).", "The learned potential PET-OMat, screening and relaxations of candidate slabs, 4 runs: from 1.7 min (at most 128 atoms, 1 face) to 14 min (at most 200 atoms, 6 faces) on 16 vCPUs, summing to 22 min.", "r²SCAN relaxation in a fixed cell, 8 runs (cell with vacuum): from 42 s (80 atoms, 5 k-points, 5 steps) to 7.9 min (160 atoms, 12 k-points, 10 steps) on 16 vCPUs (Intel Xeon), summing to 25 min.", "r²SCAN single point, 16 runs: from 32 s (80 atoms, 12 k-points) to 8.5 min (160 atoms, 16 k-points, cell with vacuum) on 16 vCPUs (Intel Xeon), summing to 37 min.", "r²SCAN single point with band energies, 6 runs: from 23 s (80 atoms, 6 k-points, bands at 1 k-point) to 8.1 min (160 atoms, 6 k-points, bands at 15 k-points, cell with vacuum) on 16 vCPUs, summing to 26 min.", "HSE06 single point with band energies (80 atoms, 5 k-points, bands at 1 k-point): 61 s on 32 vCPUs (AMD EPYC).", "HSE06 single point, 4 runs (80 atoms, cell with vacuum): from 3.4 min (4 k-points) to 11 min (5 k-points) on 16 vCPUs, summing to 32 min.", "Together these used 39 vCPU-hours.", "These runs were for 4 cuts of its faces together."]}}